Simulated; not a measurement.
{"material": "amorphous Si oxynitride with 83% N", "nominal_atomic_percent": {"N": 48.61, "O": 9.96, "Si": 41.43}, "how_its_cells_were_made": "The learned potential PET-MAD-S 1.6 cooled 6 melts of about 99 atoms (starting temperature 3600 to 4100 K) at 79 to 91 K/ps, with its pressure corrected to DFT's, to 45% of their starting temperature, and then to 300 K in a few ps. VASP, in r²SCAN+rVV10 without spin, then relaxed each glass's atoms and volume at 0 K. Springs kept the hot anions from pairing. So fast a quench leaves more disorder than a real glass has, and the composition may really crystallise or unmix.", "cell": "Number 6 of 6. One cell's values scatter about the glass's.", "atoms_in_the_cell": {"N": 50, "O": 9, "Si": 42}, "structure": {"method": "A learned potential's quench, last relaxed in r²SCAN+rVV10 by our DFT code.", "cubic_cell_side_angstrom": 10.403, "positions_angstrom": {"N": [[6.16, 6.12, 3.23], [6.42, 2.3, 5.99], [0.34, 7.63, 4.88], [1.21, 5.66, 3.14], [10.3, 0.87, 9.15], [9.55, 4.25, 2.37], [3.64, 2.36, 5.68], [1.76, 8.43, 2.74], [5.28, 10.37, 4.61], [1.12, 10.29, 1.15], [3.81, 1.93, 8.54], [4.9, 3.08, 0.58], [8.63, 5.46, 9.22], [7.0, 4.62, 0.96], [3.17, 8.67, 5.39], [7.59, 2.1, 1.32], [1.47, 1.6, 6.71], [9.22, 3.34, 10.17], [10.38, 8.54, 9.59], [8.68, 9.91, 0.86], [2.51, 5.96, 5.57], [5.09, 8.25, 9.8], [2.09, 9.72, 8.17], [3.35, 5.43, 9.52], [1.76, 7.01, 7.88], [7.66, 8.96, 8.83], [3.58, 10.36, 10.33], [6.52, 6.52, 8.13], [6.17, 0.79, 9.67], [9.86, 9.76, 3.43], [3.91, 9.35, 2.57], [1.9, 0.48, 3.93], [4.66, 10.34, 7.06], [9.55, 7.32, 2.22], [1.42, 3.19, 4.13], [2.49, 7.91, 0.09], [10.03, 9.61, 7.02], [6.24, 3.29, 3.4], [7.18, 8.69, 3.13], [7.17, 7.32, 0.68], [7.91, 4.68, 6.75], [3.79, 4.49, 3.9], [4.64, 5.99, 1.05], [6.04, 10.26, 1.48], [10.14, 1.88, 2.44], [8.81, 3.23, 4.69], [5.31, 4.92, 5.97], [5.89, 7.73, 5.51], [9.19, 7.26, 7.25], [6.42, 3.45, 8.7]], "O": [[0.4, 5.6, 0.46], [10.37, 5.08, 5.56], [0.84, 4.48, 8.6], [8.2, 6.23, 4.7], [2.61, 4.04, 1.49], [2.86, 4.17, 7.21], [4.16, 7.21, 7.27], [7.71, 0.9, 4.01], [8.29, 8.83, 5.28]], "Si": [[2.32, 4.32, 3.06], [5.49, 9.75, 2.96], [0.2, 8.23, 3.25], [10.26, 10.13, 10.36], [0.59, 0.44, 2.68], [3.92, 7.01, 10.26], [8.29, 9.81, 3.99], [5.3, 2.27, 9.47], [9.17, 2.84, 1.37], [2.57, 9.26, 1.22], [3.54, 4.56, 5.62], [5.05, 1.2, 5.87], [6.29, 6.09, 1.48], [5.56, 6.6, 6.75], [3.87, 4.52, 0.53], [9.68, 8.3, 6.02], [2.85, 2.46, 7.28], [10.15, 3.17, 3.58], [0.66, 0.36, 7.77], [8.79, 4.83, 5.34], [6.32, 3.19, 1.63], [7.32, 2.4, 4.48], [6.55, 3.7, 7.0], [6.99, 7.28, 4.24], [2.73, 7.4, 6.47], [7.33, 0.57, 0.6], [8.14, 6.07, 7.76], [1.58, 8.28, 9.07], [2.71, 9.28, 3.84], [9.19, 8.69, 8.33], [4.81, 9.14, 5.78], [7.68, 4.17, 9.83], [10.09, 4.72, 9.7], [5.16, 9.92, 0.03], [8.25, 8.32, 1.53], [10.3, 5.75, 1.99], [5.46, 4.74, 3.97], [1.01, 6.07, 4.79], [2.15, 5.38, 8.35], [6.69, 7.79, 9.39], [2.03, 1.78, 5.01], [3.53, 0.13, 8.58]]}}, "density": {"method": "The volume that VASP's r²SCAN+rVV10 gave after the learned potential's quench.", "known_error": "It was 4% from the measured density (root mean square) in 45 oxide glasses and dense films.", "g_per_cm3": 2.98}, "thermal_conductivity": {"method": "Calculated by the harmonic theory of Allen and Feldman, in r²SCAN+rVV10 without spin, by our plane-wave PAW DFT code. That relaxed the cell's atoms again at its volume, to 0.003 eV/Å, and found its force constants by perturbation theory, at 500 eV and Γ. They were interpolated to 4×4×4 wavevectors, with the long-ranged forces of the Born charges. A mode's diffusivity sums its couplings to the others by the heat flux, and we gave that sum's delta function a Gaussian's standard deviation of 1.8 meV, which is four spacings of the lower half of the modes. The modes have Bose–Einstein statistics, and the structure is frozen at every temperature. Anharmonicity, the long free paths of sound waves, any electrons' heat and a film's interfaces are left out.", "known_error": "It usually reads low, and it failed its check on films. For about 55 bulk oxide glasses at room temperature, it gave a median 0.8 of the measured value, and 0.65 to 1.1 for eight in ten. About a quarter of those were measured as diffusivities, which we multiplied by our own heat capacities. For 19 oxide and nitride films the median was 0.8 too, but that range was 0.5 to 1.6, and it predicted the changes between one laboratory's films no better than assuming none. In–Zn and In–Ga–Zn oxides read 0.45 to 0.75, and no oxide of Hf or Zr could be checked. Other temperatures are nearly unchecked, and the cold values can be much lower still, as Si₃N₄'s was at 100 K.", "cautions": ["Some of these results are doubtful; see the notes after them."], "at_300_k_w_per_m_k": 1.33, "along_x_y_and_z_at_300_k_w_per_m_k": [1.38, 1.27, 1.34], "by_temperature_w_per_m_k": {"100 K": 0.47, "150 K": 0.774, "200 K": 1.01, "250 K": 1.19, "300 K": 1.33, "400 K": 1.52, "500 K": 1.63, "600 K": 1.71}, "notes_on_the_results": {"cautions": ["In this cell, halving or doubling the Gaussian changes the value at 100 K by 14%."]}}, "dielectric_response": {"method": "Perturbation theory in r²SCAN+rVV10 by our DFT code, on a shifted 2×2×2 mesh, with the ions' part from the harmonic modes at Γ. One soft mode can dominate that part in a cell.", "known_error": "These weren't themselves checked against measurements. In 356 oxide cells both constants were a median 2% above those of a method in VASP, whose static constant erred by about 25% against measured oxides. That one was 1.6 to 1.8 times too high for five of nine films with much La or Zr, and only 0.4 to 0.6 of the four highest measured constants, those of Nb₂O₅, SrTa₂O₆, LaLuO₃ and a bismuth borate.", "electronic_dielectric_constant": 3.9, "static_dielectric_constant": 8.54, "mean_born_charges_e": {"N": -2.4, "O": -2.04, "Si": 3.29}}, "run_times": ["r²SCAN+rVV10 relaxation, perturbation theory with a field and Allen–Feldman sums in our DFT code (101 atoms): 378 s on 16 vCPUs (AMD EPYC)."]}